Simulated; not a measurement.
{"formula": "CsCu2ICl2", "space_group": "P2_1/m", "property": "electronic permittivity and Born charges", "method": {"name": "HSE06 perturbation theory, with the ions held, on the structure from r²SCAN+rVV10", "program": "dft", "known_error": "In our tests of HSE06 on 19 crystals without moments, the electronic permittivity was typically 2% from the measured one, and at worst 35% too low."}, "notes": ["The indices and the reflectance, at normal incidence, hold well below the gap and above the vibrations, and the polarisability is by Clausius and Mossotti's relation. A single permittivity is a mean over directions, and the single index and the reflectance follow from the mean electronic permittivity. The principal indices are listed lowest first, and the birefringence is their spread.", "Tensors have x along a and y in the plane of a and b, and a Born tensor is that of the atom at its site's listed position, with a row for each direction of the field. An element's sites are numbered in the structure's order.", "The structure's stability wasn't tested in HSE06.", "The values leave out spin–orbit coupling.", "The remaining notes are on the crystal's structure and ground state.", "r²SCAN+rVV10 puts Cu's and Ag's filled d levels too high, so such a compound's gap is typically 1 to 2 eV too narrow, and can close."], "values": {"electronic_permittivity": 3.44, "refractive_index": 1.85, "principal_refractive_indices": [1.821, 1.841, 1.898], "birefringence": 0.077, "reflectance_below_the_gap": 0.089, "electronic_polarisability_Å3_per_formula_unit": 17.6, "electronic_permittivity_tensor": [[3.38, 0, -0.02], [0, 3.6, 0], [-0.02, 0, 3.32]], "born_charges_e": [{"site": "Cs", "mean": 1.44, "tensor": [[1.46, 0, 0.01], [0, 1.39, 0], [0.02, 0, 1.46]]}, {"site": "Cu", "mean": 0.88, "tensor": [[0.78, 0.05, 0.01], [-0.02, 1.03, 0], [0.02, -0.03, 0.83]]}, {"site": "I", "mean": -0.75, "tensor": [[-0.8, 0, 0.1], [0, -0.84, 0], [0.13, 0, -0.62]]}, {"site": "Cl1", "mean": -1.25, "tensor": [[-1.36, 0, -0.26], [0, -1.37, 0], [-0.29, 0, -1.01]]}, {"site": "Cl2", "mean": -1.2, "tensor": [[-0.86, 0, 0.13], [0, -1.24, 0], [0.11, 0, -1.5]]}]}, "structure": {"cell": {"a": 7.481, "b": 5.538, "c": 8.487, "beta": 110.19}, "sites": [["Cs", "2e", 0.1654, 0.25, 0.3586], ["Cu", "4f", 0.3878, 0.5088, 0.8501], ["I", "2e", 0.7015, 0.25, 0.9151], ["Cl", "2e", 0.1226, 0.25, 0.7494], ["Cl", "2e", 0.6393, 0.25, 0.3839]], "relaxed_in": "r²SCAN+rVV10", "starting_structure": "a calculated one from the Materials Project"}, "ground_state": {"method": "r²SCAN+rVV10", "program": "dft", "energy_above_hull_meV_per_atom": 0, "magnetic_order": "none"}, "run_times": {"this_property": ["HSE06 single point (12 atoms, 18 k-points): 18 s on 16 vCPUs (AMD EPYC).", "HSE06 DFPT permittivity and Born charges with their ground state (12 atoms, 18 k-points, further k-points of its own for the field's response): 2.4 min on 16 vCPUs (AMD EPYC).", "Together these used 43 vCPU-minutes."]}}